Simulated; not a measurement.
{"material": "TaPt₂ on H-terminated diamond(111)", "family": "contacts to diamond", "design": {"semiconductor": "diamond", "face": "(111)", "contact": "TaPt2", "termination": "H"}, "name": "TaPt₂ on H-terminated diamond(111)", "semiconductor": "diamond", "semiconductor_face": "(111)", "contact": "TaPt2", "contact_structure": "relaxed from COD 1523693", "contact_space_group": "Cmcm", "spin": "none, so any magnetic order is left out", "terminating_element": "H", "segregated_element": null, "method": "Periodic cells of alternating semiconductor and contact, each with two interfaces and its own orientation of the contact, which takes the strain. The learned potential PET-MAD chose each cell's endings and arrangement. Our DFT code then relaxed all but the semiconductor's middle in r²SCAN (PAW, 480 eV). A barrier joins r²SCAN's Fermi level to the bulk's HSE06 band edges through the electrostatic potential in that middle, with spin–orbit coupling in the valence edge. It and the interface energy are means of the cell's two interfaces. The interface energy is against the bulk semiconductor and the strained contact, whose strain energy is the learned potential's, at the chemical potentials given, which are in the middle of any range that is left free, and against the pure element for any added atoms. That with no reservoir has each cell at the potentials that favour it least, of those that the two crystals allow. A relaxation has settled once its forces are under 0.12 eV/Å and the next step promises under 0.03 eV, or once they are under 0.35 eV/Å and two steps have gained under 0.03 eV.", "check_against_measurements": {"summary": "This method failed its comparison with measurements on such contacts. Against published hole barriers of 38 contacts on bare or terminated diamond, it was 0.62 eV off (root mean square), and 0.31 eV too high on average. The difference between two contacts or terminations was 0.66 eV off, which ties with the 0.67 eV of predicting none. Compounds and interface energies are unchecked. That comparison came before terminated faces were made to keep their order, and a rerun of most of those cases was no better. The calculated gap is 5.30 eV, against a measured 5.47 (as quoted by Baumann and Nemanich, Journal of Applied Physics 83, 2072, 1998). So these values are this method's, and aren't known to be a real contact's.", "properties": {}}, "notes": ["with one cell, the barrier is that of the arrangement found, and another search could give a different one", "every interface is clean and at 0 K; the search lets the outer 3 to 4 Å of each crystal mix, which for a reactive metal can take up most or all of the contact, as that may be only 11 Å thick", "the search is short and can miss the lowest arrangement, and the barriers have no image lowering or band bending", "the k-mesh is shifted to leave out the zone's centre, so states at a band's very edge aren't sampled; a negative barrier means that the Fermi level lies in the band, and its size is rough", "VASP supplied the band edges' small steps from the k-mesh to the true extrema, and the spin–orbit shift", "each face has one terminating atom for each of its outer atoms, and the search favoured arrangements that keep that layer on it under the contact"], "caution": "Some of these results are doubtful; see the notes after them.", "electron_barrier_eV": 4.71, "hole_barrier_eV": 0.59, "hse06_band_gap_eV": 5.3, "interface_energy_J_per_m2": 1.0, "interface_energy_with_no_reservoir_J_per_m2": 1.0, "values_are": "means over the cells", "cells_without_a_result": 0, "barrier_standard_error_eV": 0.14, "barrier_standard_error_is": "from the 0.14 eV by which such a contact's cells usually scatter", "chemical_potentials_against_the_elements_eV": {"C": 0.0, "Ta": -1.23, "Pt": -0.61}, "cells": [{"contact_face": "(001)", "contact_strains_percent": [4.7, 3.4], "area_angstrom2": 22.0, "formula": "C80H8Pt12Ta6", "electron_barrier_eV": 4.71, "hole_barrier_eV": 0.59, "interface_energy_J_per_m2": 1.0, "k_mesh": [6, 6, 1], "largest_force_eV_per_angstrom": 0.183, "relaxation_settled": true, "thickest_mixed_layer_angstrom": 0.0, "contact_atoms": 18, "contact_atoms_over_3.6_angstrom_from_the_semiconductors": 18, "structure_from_the_learned_potential": {"lattice_angstrom": [[5.035, 0.0, 0.0], [-2.518, 4.361, 0.0], [-2.414, 1.577, 38.133]], "species": ["Pt", "Pt", "Ta", "Ta", "Pt", "Pt", "H", "H", "H", "H", "C", "C", "C", "C", "C", "C", "C", "C", "C", "C", "C", "C", "C", "C", "C", "C", "C", "C", "C", "C", "C", "C", "C", "C", "C", "C", "C", "C", "C", "C", "C", "C", "C", "C", "C", "C", "C", "C", "C", "C", "C", "C", "C", "C", "C", "C", "C", "C", "C", "C", "C", "C", "C", "C", "C", "C", "C", "C", "C", "C", "C", "C", "C", "C", "C", "C", "C", "C", "C", "C", "C", "C", "C", "C", "C", "C", "C", "C", "C", "C", "H", "H", "H", "H", "Pt", "Pt", "Ta", "Ta", "Pt", "Pt", "Ta", "Pt", "Pt", "Pt", "Ta", "Pt"], "cartesian_positions_angstrom": [[2.793, 4.245, -16.626], [2.792, 1.47, -16.618], [0.136, 2.87, -16.583], [2.551, 2.866, -14.421], [0.032, 1.475, -14.335], [0.034, 4.249, -14.31], [-0.002, 0.008, -11.61], [-0.012, 4.364, -11.606], [-1.249, 2.171, -11.606], [1.247, 2.168, -11.609], [-0.005, -0.003, -10.506], [2.508, -0.001, -10.499], [1.252, 2.176, -10.506], [-1.266, 2.178, -10.502], [3.772, 0.722, -10.016], [2.508, 2.904, -10.026], [1.249, 0.725, -10.02], [-0.005, 2.902, -10.019], [3.767, 0.723, -8.469], [1.25, 0.726, -8.472], [-0.011, 2.903, -8.471], [2.509, 2.906, -8.478], [2.508, 1.453, -7.96], [1.25, 3.629, -7.957], [-0.01, 1.45, -7.955], [-1.27, 3.632, -7.96], [2.512, 1.456, -6.421], [-1.267, 3.635, -6.421], [1.253, 3.635, -6.416], [-0.003, 1.456, -6.413], [1.256, 2.182, -5.903], [2.509, 0.001, -5.908], [-0.007, 0.001, -5.903], [-1.266, 2.182, -5.904], [1.254, 2.178, -4.362], [2.515, 4.361, -4.362], [2.518, -0.003, -4.368], [-1.258, 2.178, -4.364], [1.26, 0.722, -3.851], [-0.003, 2.908, -3.85], [3.773, 0.725, -3.85], [2.517, 2.905, -3.852], [1.259, 0.727, -2.313], [0.0, 2.907, -2.313], [3.777, 0.727, -2.313], [2.518, 2.907, -2.313], [2.518, 1.454, -1.799], [1.259, 3.634, -1.799], [0.0, 1.454, -1.799], [-1.259, 3.634, -1.799], [2.518, 1.454, -0.257], [1.259, 3.634, -0.257], [0.0, 1.454, -0.257], [-1.259, 3.634, -0.257], [-1.259, 2.18, 0.257], [-2.518, 4.361, 0.257], [1.259, 2.18, 0.257], [0.0, 4.361, 0.257], [-1.259, 2.18, 1.799], [-2.518, 4.361, 1.799], [1.259, 2.18, 1.799], [0.0, 4.361, 1.799], [0.0, 2.907, 2.313], [1.259, 0.727, 2.313], [2.518, 2.907, 2.313], [3.777, 0.727, 2.313], [-0.001, 2.907, 3.853], [1.258, 0.724, 3.85], [2.517, 2.91, 3.852], [3.776, 0.725, 3.851], [-0.0, 1.452, 4.364], [-1.259, 3.633, 4.368], [2.517, 1.454, 4.364], [1.258, 3.634, 4.364], [0.001, 1.452, 5.904], [-1.257, 3.632, 5.908], [1.26, 3.631, 5.907], [2.518, 1.45, 5.906], [-1.259, 2.178, 6.416], [1.26, 2.177, 6.418], [2.518, -0.004, 6.416], [5.037, -0.003, 6.418], [3.776, 2.177, 7.961], [1.259, 2.176, 7.962], [0.001, 4.356, 7.962], [2.517, 4.357, 7.965], [3.777, 0.723, 8.448], [2.517, 2.903, 8.446], [0.0, 2.902, 8.449], [1.259, 0.722, 8.448], [3.763, 0.729, 9.552], [2.52, 2.894, 9.55], [1.274, 0.725, 9.551], [0.001, 2.903, 9.556], [0.029, 3.048, 12.27], [2.553, 1.459, 12.285], [0.054, 0.086, 12.38], [2.503, 0.074, 14.538], [2.377, 3.056, 14.582], [-0.141, 1.472, 14.585], [0.236, 0.082, 16.893], [2.912, 1.474, 16.886], [0.396, 3.041, 16.889], [2.362, 3.041, 19.206], [2.515, 0.078, 19.2], [-0.157, 1.48, 19.204]]}, "structure_relaxed_in_r2scan": {"lattice_angstrom": [[5.035, 0.0, 0.0], [-2.518, 4.361, 0.0], [-2.453, 1.609, 38.158]], "species": ["Pt", "Pt", "Ta", "Ta", "Pt", "Pt", "H", "H", "H", "H", "C", "C", "C", "C", "C", "C", "C", "C", "C", "C", "C", "C", "C", "C", "C", "C", "C", "C", "C", "C", "C", "C", "C", "C", "C", "C", "C", "C", "C", "C", "C", "C", "C", "C", "C", "C", "C", "C", "C", "C", "C", "C", "C", "C", "C", "C", "C", "C", "C", "C", "C", "C", "C", "C", "C", "C", "C", "C", "C", "C", "C", "C", "C", "C", "C", "C", "C", "C", "C", "C", "C", "C", "C", "C", "C", "C", "C", "C", "C", "C", "H", "H", "H", "H", "Pt", "Pt", "Ta", "Ta", "Pt", "Pt", "Ta", "Pt", "Pt", "Pt", "Ta", "Pt"], "cartesian_positions_angstrom": [[2.785, 4.204, -16.643], [2.788, 1.46, -16.65], [0.141, 2.843, -16.621], [2.543, 2.836, -14.436], [0.027, 1.453, -14.394], [0.039, 4.228, -14.384], [0.002, 0.004, -11.614], [-0.001, 4.36, -11.616], [-1.249, 2.183, -11.613], [1.249, 2.179, -11.618], [-0.001, -0.002, -10.506], [2.518, 0.0, -10.509], [1.258, 2.18, -10.511], [-1.259, 2.181, -10.506], [3.776, 0.727, -10.025], [2.516, 2.905, -10.027], [1.259, 0.726, -10.028], [0.0, 2.909, -10.025], [3.773, 0.727, -8.474], [1.258, 0.727, -8.478], [-0.004, 2.908, -8.474], [2.516, 2.907, -8.477], [2.514, 1.455, -7.962], [1.258, 3.633, -7.964], [-0.001, 1.453, -7.964], [-1.263, 3.636, -7.963], [2.519, 1.452, -6.42], [-1.258, 3.634, -6.419], [1.257, 3.636, -6.42], [0.0, 1.455, -6.422], [1.26, 2.181, -5.909], [2.517, 0.001, -5.907], [-0.0, 0.002, -5.911], [-1.258, 2.18, -5.908], [1.258, 2.18, -4.367], [2.519, 4.361, -4.369], [2.519, 0.003, -4.367], [-1.258, 2.183, -4.368], [1.258, 0.728, -3.853], [0.001, 2.909, -3.854], [3.78, 0.73, -3.852], [2.517, 2.908, -3.856], [1.259, 0.727, -2.313], [0.0, 2.907, -2.313], [3.777, 0.727, -2.313], [2.518, 2.907, -2.313], [2.518, 1.454, -1.799], [1.259, 3.634, -1.799], [0.0, 1.454, -1.799], [-1.259, 3.634, -1.799], [2.518, 1.454, -0.257], [1.259, 3.634, -0.257], [0.0, 1.454, -0.257], [-1.259, 3.634, -0.257], [-1.259, 2.18, 0.257], [-2.518, 4.361, 0.257], [1.259, 2.18, 0.257], [0.0, 4.361, 0.257], [-1.259, 2.18, 1.799], [-2.518, 4.361, 1.799], [1.259, 2.18, 1.799], [0.0, 4.361, 1.799], [0.0, 2.907, 2.313], [1.259, 0.727, 2.313], [2.518, 2.907, 2.313], [3.777, 0.727, 2.313], [0.001, 2.905, 3.855], [1.262, 0.725, 3.854], [2.521, 2.906, 3.854], [3.778, 0.727, 3.853], [0.003, 1.451, 4.369], [-1.257, 3.633, 4.368], [2.52, 1.452, 4.368], [1.262, 3.634, 4.367], [0.001, 1.454, 5.912], [-1.258, 3.63, 5.909], [1.261, 3.63, 5.909], [2.52, 1.454, 5.911], [-1.257, 2.179, 6.428], [1.26, 2.179, 6.424], [2.519, -0.002, 6.42], [5.036, -0.001, 6.418], [3.78, 2.178, 7.977], [1.261, 2.178, 7.975], [0.002, 4.358, 7.971], [2.519, 4.359, 7.969], [3.779, 0.723, 8.457], [2.52, 2.906, 8.459], [0.003, 2.905, 8.461], [1.26, 0.723, 8.457], [3.771, 0.727, 9.563], [2.519, 2.897, 9.566], [1.268, 0.728, 9.564], [0.002, 2.906, 9.568], [0.08, 3.055, 12.32], [2.611, 1.469, 12.331], [0.098, 0.088, 12.373], [2.508, 0.08, 14.557], [2.38, 3.08, 14.58], [-0.14, 1.463, 14.588], [0.195, 0.083, 16.908], [2.833, 1.488, 16.885], [0.317, 3.05, 16.894], [2.402, 3.044, 19.209], [2.523, 0.088, 19.186], [-0.117, 1.482, 19.201]]}}], "notes_on_the_results": {"notes": ["at hole barriers under 0.59 eV the Fermi level is inside r²SCAN's own valence band, whose holes may hold the barrier up"]}, "run_times": ["structure search with the learned potential PET-MAD (106 atoms): 516 s on 16 vCPUs (Intel Xeon).", "r²SCAN relaxation in our DFT code (106 atoms): 217 s on 16 vCPUs (Intel Xeon).", "r²SCAN single point in our DFT code (106 atoms): 235 s on 16 vCPUs (Intel Xeon)."]}